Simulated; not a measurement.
{"formula": "Mg9Si5", "space_group": "P6_3/m", "property": "pair of antisites", "of": {"defect": "Mg and Si on each other's sites", "charge": 0}, "method": {"name": "r²SCAN supercell, relaxed in a fixed cell", "program": "dft", "known_error": "It wasn't checked against measurement; in seven tests a larger cell changed it by up to 0.34 eV, and may change it by more where the two atoms aren't neighbours or leave their sites."}, "notes": ["Only the neutral defect was calculated, though in a crystal with a gap a charged one may cost less.", "An element's sites are numbered in the order in which the structure lists them."], "caution": "The crystal's structure or ground state is in some doubt; see the notes after the results.", "structure": {"cell": {"a": 7.14, "c": 12.289}, "sites": [["Mg", "6h", 0.3457, 0.0719, 0.25], ["Mg", "12i", 0.0841, 0.6787, 0.0832], ["Si", "2c", "1/3", "2/3", 0.25], ["Si", "4e", 0, 0, 0.1006], ["Si", "4f", "1/3", "2/3", 0.587]], "relaxed_in": "r²SCAN", "starting_structure": "a calculated one from the Materials Project"}, "values": {"energy_to_exchange_two_nearby_atoms_eV": null}, "ground_state": {"method": "r²SCAN", "program": "dft", "energy_above_hull_meV_per_atom": 70, "magnetic_order": "none"}, "notes_on_the_results": {"notes": ["Its energy isn't settled. Of the 47 atoms over 5.0 Å away, it moves 4 by more than the 0.5 Å that is allowed. The largest such move is Si's 1.16 Å, so the supercell may be too small for it, or the crystal unstable. In a supercell of 84 atoms that repeats every 12.3 Å, the calculation gave 2.09 eV for the exchange of Mg2–Si2 (2.66 Å). That is after 0.08 eV was taken off, by an estimate, for electrons or holes that crowd the bands. The swap is set against the supercell relaxed without it, which lies 0.13 eV under the undistorted crystal. A lone swap's energy in this crystal may be very different, so nothing here counts as a value. A learned potential (PET-OMat) gave DFT its first guess.", "The remaining notes are on the crystal's structure and ground state.", "Learned potentials relaxed some other structures of this formula and put them higher, and DFT didn't calculate them, so one may still be lower.", "In r²SCAN, a gap as narrow as this crystal's is often half the real one, or less."]}, "run_times": {"this_property": ["The learned potential PET-OMat, relaxations of a supercell with an antisite pair (84 atoms, 7 defect positions): 59 s on 16 vCPUs (Intel Xeon).", "r²SCAN relaxation in a fixed cell, 6 runs (84 atoms, 2×2×2 k-mesh): from 55 s (6 steps) to 82 s (9 steps) on 16 vCPUs (AMD EPYC), summing to 6.8 min.", "r²SCAN single point, 12 runs (84 atoms): from 58 s to 1.9 min (both of those: 2×2×2 k-mesh, spin-polarised) on 16 vCPUs (AMD EPYC), summing to 18 min.", "r²SCAN single point (28 atoms, 24 k-points): 15 s on 4 vCPUs (AMD EPYC).", "Together these used 6.8 vCPU-hours.", "Its runs, timed or not, include those on the perfect crystal."]}}